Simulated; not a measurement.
{"formula": "Ba6PdAg", "space_group": "P-31c", "property": "surface energy and work function", "of": {"face": "(1 0 -1 0)", "termination": "half a plane of Ba4Pd2, with Ba4Ag at 2.26 Å beneath it as cut"}, "method": {"name": "r²SCAN on a slab", "program": "dft", "known_error": "In our r²SCAN tests on four faces of Fe and Ni, work functions were 0.25 to 1.0 eV too low, and Fe's mean surface energy matched measurement; other magnets' are untested."}, "notes": ["The slab was started in the crystal's magnetic order, and no other was tried at the face.", "The surface stress is rough: in our test on one face of a metal, it went from 0.8 to 1.9 N/m with the mesh and the thickness.", "The cut leaves half of one plane on each side, and a face that ends in a whole plane can have very different values.", "The cut breaks 3.2 Ba–Pd (3.19 Å) and 1.6 Ba–Ag (3.37 Å) bonds per nm², for the two new faces together.", "The slab is bare and stoichiometric. A learned potential (PET-OMat) chose its cut and starting positions, from which r²SCAN relaxed it, with its middle held. A reconstruction may have been missed, and no other thickness was tried.", "The remaining notes are on the crystal's structure and ground state.", "r²SCAN can give a metal moments that are too large, or that the real one lacks, and can choose the wrong order."], "caution": "Some of these results are doubtful; see the notes after them.", "values": {"surface_energy_J_per_m2": 0.43, "work_function_eV": 2.35, "tensile_surface_stress_averaged_over_directions_N_per_m": 0.1, "outer_atoms_move_out_from_slab_middle_A": {"Ba": -0.58, "Pd": -2.66}}, "structure": {"cell": {"a": 8.02, "c": 15.393}, "sites": [["Ba", "12i", 0.0002, 0.3228, 0.6209], ["Pd", "2b", 0, 0, 0], ["Ag", "2c", "1/3", "2/3", 0.25]], "relaxed_in": "r²SCAN", "starting_structure": "a calculated one from the Alexandria database", "slab": {"atoms": 32, "thickness_A": 13.9, "surface_cell": {"a": 8.02, "b": 15.39, "gamma": 90.0}}}, "ground_state": {"method": "r²SCAN", "program": "dft", "energy_above_hull_meV_per_atom": 14, "magnetic_order": "ferromagnetic", "kind_of_order_is_decided_in_this_method": false}, "notes_on_the_results": {"notes": ["Relaxing forms new Ba–Pd bonds of 3.54 Å in place of severed ones.", "It moves Pd atoms by up to 2.7 Å, so the values are of a face that has rearranged, and may no longer end as it was cut.", "Another cut of this face gives 0.35 J/m².", "The remaining notes are on the crystal's structure and ground state.", "The magnetic order is undecided, since no order with opposed spins was tried."]}, "run_times": {"this_property": ["The learned potential PET-OMat, first guess at the structure, which DFT may not use (16 atoms): 8 s on 4 vCPUs (AMD EPYC).", "The learned potential PET-OMat, screening and relaxations of candidate slabs, 3 runs (at most 96 atoms): from 32 s (1 face) to 5.3 min (14 faces) on 16 vCPUs, summing to 7.3 min.", "r²SCAN relaxation in a fixed cell, 6 runs (spin-polarised, cell with vacuum): from 4.0 min (16 atoms, 25 k-points, 4 steps) to 40 min (32 atoms, 15 k-points, 5 steps) on 16 vCPUs, summing to 1.9 h.", "r²SCAN relaxation in a fixed cell (64 atoms, 9 k-points, spin-polarised, cell with vacuum, 29 steps): 1.8 h on 32 vCPUs (Intel Xeon).", "r²SCAN single point, 12 runs (spin-polarised): from 76 s (16 atoms, 245 k-points) to 35 min (32 atoms, 28 k-points, cell with vacuum) on 16 vCPUs, summing to 3.2 h.", "Together these used 141 vCPU-hours.", "These runs were for 7 cuts of its faces together."]}}